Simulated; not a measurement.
{"formula": "CaLa2Au", "space_group": "Cmcm", "property": "Bader charges", "method": {"name": "r²SCAN, with Bader's analysis of the density", "program": "our DFT code", "known_error": "In our tests on over 100 crystals, our DFT code's and VASP's mean charges of an element differed by 0.01 e in the median, and by about 0.3 e at most, in perchlorates, where our DFT code's match a calculation with all the electrons."}, "notes": ["A Bader charge is not an oxidation state: in a salt it's usually smaller, and in an alloy it also counts how the atoms share the space.", "Our own script averages the atoms' charges, and gives any maximum of the density on a bond between two like atoms of a non-metal or metalloid to those atoms.", "Electrons between the atoms, as in an electride, count as an atom's unless the density has a maximum there.", "The values leave out spin–orbit coupling."], "structure": {"cell": {"a": 4.969, "b": 12.409, "c": 8.515}, "sites": [["Ca", "4c", 0, 0.0486, 0.25], ["La", "8f", 0, 0.3564, 0.0397], ["Au", "4c", 0, 0.7857, 0.25]], "relaxed_in": "r²SCAN", "starting_structure": "a calculated one from the Alexandria database"}, "values": {"mean_charges_e": {"Ca": 1.15, "La": 0.51, "Au": -2.17}, "mean_basin_volumes_Å3": {"Ca": 19.1, "La": 35.7, "Au": 40.7}}, "ground_state": {"method": "r²SCAN", "program": "our DFT code", "energy_above_hull_meV_per_atom": 65, "magnetic_order": "none"}, "run_times": {"this_property": ["Our DFT code, r²SCAN single point with Bader charges (8 atoms, 320 k-points): 38 s on 4 vCPUs (Intel Xeon)."]}}